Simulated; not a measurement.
{"formula": "Sr3ScTa2O9", "space_group": "P-3m1", "property": "electric field gradients and quadrupole couplings", "method": {"name": "r²SCAN", "program": "dft", "known_error": "In our tests on 74 crystals, 83 quadrupole couplings of various elements lay typically 10% from the measured ones, and within 25% four times in five, though small ones can be far off."}, "notes": ["The gradients are for atoms at rest. Vzz is the tensor's principal value of largest size. A coupling is the size of eQVzz/h, for the isotope's tabulated quadrupole moment Q (Stone, IAEA, INDC(NDS)-0833, 2021). A site's number counts its element's sites in the structure's order.", "Spin–orbit coupling is left out, which can move the gradients at and beside Ta. In our tests it moved some heavy elements' by next to nothing, and Bi's in Bi₂Se₃ by over half."], "caution": "Some of these results are doubtful; see the notes after them.", "values": {"sites": {"Sr1": {"Vzz_1e21_V_per_m2": -1.03, "asymmetry": 0.0, "isotope": "87Sr", "quadrupole_coupling_size_MHz": 7.62, "highest_NQR_line_MHz": 1.27}, "Sr2": {"Vzz_1e21_V_per_m2": 0.42, "asymmetry": 0.0, "isotope": "87Sr", "quadrupole_coupling_size_MHz": 3.13, "highest_NQR_line_MHz": 0.522}, "Sc": {"Vzz_1e21_V_per_m2": -0.32, "asymmetry": 0.0, "Vzz_axis": "along c", "isotope": "45Sc", "quadrupole_coupling_size_MHz": 1.72, "highest_NQR_line_MHz": 0.368}, "Ta": {"Vzz_1e21_V_per_m2": 0.97, "asymmetry": 0.0, "isotope": "181Ta", "quadrupole_coupling_size_MHz": 74.2, "highest_NQR_line_MHz": 15.9}, "O1": {"Vzz_1e21_V_per_m2": 0.62, "asymmetry": 0.43, "isotope": "17O", "quadrupole_coupling_size_MHz": 0.384, "highest_NQR_line_MHz": 0.112}, "O2": {"Vzz_1e21_V_per_m2": -1.0, "asymmetry": 0.07, "isotope": "17O", "quadrupole_coupling_size_MHz": 0.621, "highest_NQR_line_MHz": 0.186}}}, "structure": {"cell": {"a": 5.718, "c": 6.999}, "sites": [["Sr", "1a", 0, 0, 0], ["Sr", "2d", "1/3", "2/3", 0.34], ["Sc", "1b", 0, 0, 0.5], ["Ta", "2d", "1/3", "2/3", 0.8314], ["O", "3e", 0.5, 0, 0], ["O", "6i", 0.1701, 0.8299, 0.6726]], "relaxed_in": "r²SCAN", "starting_structure": "a calculated one from the Alexandria database"}, "ground_state": {"method": "r²SCAN", "program": "dft", "energy_above_hull_meV_per_atom": 41, "magnetic_order": "none"}, "notes_on_the_results": {"notes": ["At Sr1, Sr2, Ta, O1 and O2, a coarser mesh of k-points may change the gradient by up to a quarter, or by 0.04 × 10²¹ V/m² where it is small.", "The remaining notes are on the crystal's structure and ground state.", "The ground state's Fermi level lies about 0.6 eV above a gap of about 3.6 eV, with 1 electron between them for every 15 atoms."]}, "run_times": {"this_property": ["r²SCAN single point with electric field gradients, 2 runs (15 atoms): 5 s (525 k-points) and 9 s (972 k-points) on 16 vCPUs (AMD EPYC)."]}}